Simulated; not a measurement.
{"formula": "ScMoB4", "space_group": "P6/mmm", "property": "optical response and colour of a metal", "method": {"name": "r²SCAN", "program": "dft", "known_error": "In our tests on 21 metals, its reflectance near 633 nm missed the measured one by 4 percentage points in the median, but by 19 to 28 in copper, TiN and AuAl₂, and in an earlier test by 38 in VN."}, "notes": ["The spectrum is that of independent particles, without local fields or spin–orbit coupling. The free electrons' damping isn't calculated, but taken as 0.1 eV. The transitions between bands are smeared by 0.1 eV, and their lifetimes, which would smooth peaks and dips, are left out.", "A reflectance is a flat surface's at normal incidence, and the colour is that of its mirror reflection in daylight. They and ε are means over polarisations. The film is free-standing and has that mean ε, and the sunlight is AM1.5G. The sphere is far smaller than the wavelength, and a value for a range is a mean over photon energy.", "The lowest plasmon is taken as the first energy at which ε₁ rises through zero with an ε₂ under 2, or under 5 if that zero is sharp. The strongest peak of energy loss can lie far higher. Over 8 eV ε₁ often grazes zero, so the plasmon can be many eV wide, and another zero could have counted. Its energy hasn't been tested against measurement."], "caution": "The crystal's structure or ground state is in some doubt; see the notes after the results.", "values": {"unscreened_plasma_energy_of_free_electrons_eV": 5.71, "least_unscreened_plasma_energy_over_polarisations_eV": 4.89, "polarisation_of_plasmon_and_onset": "across c", "lowest_plasmon_eV": 22.15, "interband_onset_eV": null, "reflectance_percent": {"450 nm": 55, "550 nm": 54, "633 nm": 55, "650 nm": 56}, "permittivity_at_633_nm": {"ε1": 1.5, "ε2": 22}, "interband_ε2": {"0.5 eV": 32, "0.75 eV": 30, "1 eV": 23, "1.25 eV": 20, "1.5 eV": 21, "2 eV": 21, "3 eV": 12, "5 eV": 10}, "colour_CIELAB": {"L*": 79, "a*": 0, "b*": 0, "C*": 0}, "sunlight_absorbed_by_an_opaque_piece_percent": 40, "daylight_through_a_10_nm_film_percent": 20, "width_of_hyperbolic_range_eV": 0.0, "absorption_of_a_small_sphere_in_water_um2_per_um3": {"400 to 700 nm": 15, "700 to 1350 nm": 5.4}, "mean_interband_ε2_from_800_to_2500_nm": 24}, "structure": {"cell": {"a": 3.068, "c": 6.773}, "sites": [["Sc", "1a", 0, 0, 0], ["Mo", "1b", 0, 0, 0.5], ["B", "4h", "1/3", "2/3", 0.2588]], "relaxed_in": "r²SCAN", "starting_structure": "a calculated one from the Open Quantum Materials Database"}, "ground_state": {"method": "r²SCAN", "program": "dft", "energy_above_hull_meV_per_atom": 74, "magnetic_order": "none"}, "notes_on_the_results": {"notes": ["The free electrons' plasma energy is 5.71 eV (6.1 across c and 4.9 along c). The plasmon is given for light polarised across c, where the crystal conducts best. That polarisation's ε₁ first rises through zero at 3.09 eV, but with an ε₂ of 11 that is too damped to count as a plasmon. The lowest zero that is sharp, or has little loss, is the plasmon at 22.15 eV.", "For light polarised across c, the ε₂ of the transitions between bands is already over 1 at 0.3 eV, the lowest energy that is looked at, so no onset is given. A clear window, in which it stays under 1 just above the plasmon, is looked for only where the plasmon lies under 5 eV.", "At 633 nm, by axis, ε is −2.2 + 18i across c and 8.8 + 31i along c. Depending on the polarisation, it reflects 54% across c and 57% along c, a contrast of 3 points.", "The absorption of a small sphere of it in water has no strong, clear peak between 0.5 and 5 eV, but rises to 55 μm² per μm³ by 5 eV. The sphere's plasmon needs ε₁ near −3.5 and a small ε₂.", "From 0.95 eV to 2.40 eV, ε₁ is negative for one polarisation and positive for another, and that is the widest of several such stretches. But to count as hyperbolic it has to be larger in size than ε₂ in both, and no such range is 0.05 eV wide. Within that stretch it comes nearest at 1.20 eV, where ε is −16 + 23i across c and 13 + 18i along c.", "The remaining notes are on the crystal's structure and ground state.", "Another structure of this formula, one from OQMD in space group Immm, lies 40 meV per atom below the crystal."]}, "run_times": {"this_property": ["r²SCAN single point with independent-particle optics (6 atoms, 1,372 k-points, 50 bands, k·p interpolation between the k-points): 32 s on 4 vCPUs (Intel Xeon)."]}}